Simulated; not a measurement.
{"formula": "La3Mn4Sn4", "space_group": "Immm", "property": "electric field gradients and quadrupole couplings", "method": {"name": "r²SCAN", "program": "dft", "known_error": "In our tests on 74 crystals, none a known magnet or with a U, 83 quadrupole couplings lay typically 10% from the measured ones, but small ones can be far off, and in four salts with nearly degenerate d orbitals Fe's Mössbauer splittings were mostly 1.6 to 3 times too large."}, "notes": ["The gradients are for atoms at rest. Vzz is the tensor's principal value of largest size. A coupling is the size of eQVzz/h, for the isotope's tabulated quadrupole moment Q (Stone, IAEA, INDC(NDS)-0833, 2021). A site's number counts its element's sites in the structure's order.", "Spin–orbit coupling is left out, which can move the gradients at and beside Sn. In our tests it moved some heavy elements' by next to nothing, and Bi's in Bi₂Se₃ by over half.", "The gradients are those of the magnetic state, whose order, uneven filling of the orbitals or slight distortion can give a site a gradient or an asymmetry that the structure's symmetry forbids. Where it makes a site's atoms differ, the largest is given. An NQR line leaves out the hyperfine field of that order, which would split it.", "The remaining notes are on the crystal's structure and ground state.", "r²SCAN can give a metal moments that are too large, or that the real one lacks, and can choose the wrong order.", "r²SCAN's large moments on Mn made several metals' volumes over 5% too large in our tests."], "caution": "Some of these results are doubtful; see the notes after them.", "values": {"sites": {"La1": {"Vzz_1e21_V_per_m2": 0.56, "asymmetry": 0.59, "isotope": "139La", "quadrupole_coupling_size_MHz": 2.79, "highest_NQR_line_MHz": 0.576}, "La2": {"Vzz_1e21_V_per_m2": 7.75, "asymmetry": 0.12, "isotope": "139La", "quadrupole_coupling_size_MHz": 38.6, "highest_NQR_line_MHz": 8.26}, "Mn": {"Vzz_1e21_V_per_m2": -3.05, "asymmetry": 0.49, "Vzz_axis": "at 26° to its shortest bond (to Mn)", "isotope": "55Mn", "quadrupole_coupling_size_MHz": 24.3, "highest_NQR_line_MHz": 6.99}, "Sn1": {"Vzz_1e21_V_per_m2": 14.8, "asymmetry": 0.25}, "Sn2": {"Vzz_1e21_V_per_m2": 6.61, "asymmetry": 0.04}}}, "structure": {"cell": {"a": 4.711, "b": 7.553, "c": 15.347}, "sites": [["La", "2a", 0, 0, 0], ["La", "4j", 0.5, 0, 0.3733], ["Mn", "8l", 0, 0.3156, 0.3273], ["Sn", "4h", 0, 0.1954, 0.5], ["Sn", "4i", 0, 0, 0.2177]], "relaxed_in": "r²SCAN", "starting_structure": "a calculated one from the Open Quantum Materials Database"}, "ground_state": {"method": "r²SCAN", "program": "dft", "energy_above_hull_meV_per_atom": 0, "magnetic_order": "antiferromagnetic"}, "notes_on_the_results": {"notes": ["By Löwdin's projections, Mn's d orbitals hold 5.51 electrons, and dxy + dx²−y² − (dxz + dyz)/2 − dz² is −0.11, with z along the axis of Vzz. These counts move charge from anions to cations, so they compare only between sites with like neighbours, and to about 0.03 electron. A positive imbalance makes Vzz more positive, but uneven p orbitals, which aren't counted, often outweigh it.", "At La1, La2, Sn1 and Sn2, a coarser mesh of k-points may change the gradient by up to a quarter, or by 0.04 × 10²¹ V/m² where it is small."]}, "run_times": {"this_property": ["r²SCAN single point with electric field gradients, 2 runs (11 atoms, spin-polarised): 67 s (384 k-points) and 1.7 min (648 k-points) on 16 vCPUs (AMD EPYC).", "r²SCAN single point (11 atoms, 384 k-points, spin-polarised): 59 s on 16 vCPUs (AMD EPYC).", "Together these used 61 vCPU-minutes."]}}